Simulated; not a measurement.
{"material": "amorphous P₀.₈Al₀.₂O₂.₃ on GaN", "family": "amorphous insulators on GaN and silicon carbide", "design": {"channel": "GaN", "host": "P", "guest": "Al", "share": 0.2, "nitrogen": 0}, "what": "one cell of amorphous P₀.₈Al₀.₂O₂.₃", "formula": "Al7O78P27", "method": "Quenched from the melt with the learned potential PET-MAD, which also gave the vibrations, and relaxed with its cell in r²SCAN (our DFT code). The gap with vibrations is from one snapshot, so its difference from the gap at rest is noisy. A gap is at Γ. It passes over one filled level for every 20 anions, and up to as many empty ones that are spread over fewer than ten atoms. The optical permittivity is from r²SCAN in VASP.", "check_against_measurements": {"summary": "Barriers for holes were compared with 18 photoemission values from three groups, mostly of simple oxides on GaN. A change of insulator within one group's values was 0.63 eV off, against 1.03 eV for predicting no change, but among the metal oxides alone it was hardly better than predicting no change. Barriers for electrons failed the same check (1.6 eV off, no better than no change), and oxynitrides, the interface's own dipole and the other properties are unchecked.", "properties": {"barrier for holes": {"bar": "missed, with an error in a change of 0.63 eV, where 0.5 was allowed and predicting no change gives 1.03", "least_change_taken_as_resolved": "0.65 eV"}}, "failed": {"barrier for electrons": "an error in a change of 1.63 eV, against a bar of 0.50 and 1.60 for predicting no change"}}, "known_limit": "Against 12 measured cases on GaN and SiC, ten of this method's conduction edges were within about 0.8 eV, as often high as low. MgO's was about 3 eV too low, and that of an oxide of Al and Ti 1.5 eV too high. So a change in the barrier for electrons between insulators was no better than predicting none.", "caveats": ["By our own rule, a cell is partly crystallised if its cations' strongest Bragg peak is over half a perfect crystal's. Glassy ones have 0.15 to 0.4 of it, and some lie between.", "The hybrid's gaps of these glasses can miss those of real films by about 2 eV either way. Silica's is 9.9 eV against a measured 8.9 (Afanas'ev and Stesmans, 2000), and MgO's barriers on GaN are 2.3 eV for holes and 0.1 for electrons, against a measured 1.2 and 2.8 (Supardan and colleagues, 2019)."], "quench_ps": 13.8, "partly_crystallised": false, "density_g_cm3": 1.822, "optical_permittivity_zz": 1.925, "gap_ev": {"r2scan": 4.608, "hse06": 5.723, "dielectric_dependent_pbe0": 9.351, "dielectric_dependent_pbe0_with_vibrations": 9.039}, "cations": {"Al": {"anions_around": 4.429, "median_bond_angstrom": 1.782}, "P": {"anions_around": 4.0, "median_bond_angstrom": 1.55}}, "largest_force_left_ev_angstrom": 0.157, "structure_from_learned_potential": {"lattice_angstrom": [[12.848, 0.0, 0.0], [0.0, 12.848, 0.0], [0.0, 0.0, 12.848]], "sites_fractional": [["O", 0.3259, 0.2198, 0.8258], ["O", 0.7258, 0.5126, 0.1423], ["O", 0.1907, 0.6916, 0.3394], ["P", 0.261, 0.5226, 0.9474], ["P", 0.5809, 0.6307, 0.7425], ["O", 0.0363, 0.8078, 0.9814], ["O", 0.0088, 0.45, 0.0982], ["P", 0.8303, 0.2361, 0.4234], ["P", 0.2468, 0.1834, 0.7529], ["O", 0.6847, 0.6783, 0.0261], ["Al", 0.0707, 0.5818, 0.1195], ["O", 0.5101, 0.6864, 0.3783], ["O", 0.1433, 0.1417, 0.8149], ["P", 0.3731, 0.4144, 0.5997], ["P", 0.2533, 0.9323, 0.1822], ["P", 0.9247, 0.6259, 0.4693], ["O", 0.3011, 0.032, 0.1611], ["O", 0.9976, 0.0057, 0.789], ["P", 0.1599, 0.8159, 0.6157], ["O", 0.3129, 0.4566, 0.6991], ["O", 0.7909, 0.455, 0.5712], ["O", 0.1806, 0.8568, 0.5064], ["P", 0.5334, 0.6302, 0.2696], ["P", 0.3291, 0.8975, 0.7506], ["O", 0.8719, 0.349, 0.4099], ["O", 0.2461, 0.7874, 0.9669], ["O", 0.3293, 0.975, 0.8322], ["Al", 0.7425, 0.4042, 0.446], ["O", 0.0803, 0.2901, 0.996], ["O", 0.5003, 0.523, 0.2626], ["O", 0.5209, 0.8434, 0.4908], ["O", 0.3524, 0.7943, 0.4107], ["O", 0.8882, 0.1928, 0.5325], ["O", 0.181, 0.3087, 0.724], ["O", 0.7347, 0.9484, 0.4756], ["O", 0.3685, 0.498, 0.9885], ["P", 0.0275, 0.1139, 0.7887], ["O", 0.3429, 0.7769, 0.7927], ["O", 0.5156, 0.5702, 0.8199], ["O", 0.9706, 0.522, 0.5352], ["O", 0.6539, 0.6515, 0.2565], ["P", 0.9504, 0.8323, 0.5576], ["O", 0.8491, 0.1573, 0.3438], ["O", 0.3183, 0.3448, 0.5317], ["O", 0.8493, 0.6247, 0.2481], ["O", 0.6085, 0.5437, 0.6559], ["O", 0.2339, 0.427, 0.873], ["P", 0.0693, 0.8201, 0.1078], ["O", 0.9679, 0.1847, 0.8735], ["O", 0.6079, 0.4424, 0.4915], ["O", 0.7241, 0.7581, 0.5186], ["O", 0.6579, 0.8888, 0.6486], ["O", 0.9053, 0.5152, 0.718], ["O", 0.7169, 0.2662, 0.4564], ["O", 0.4887, 0.3801, 0.6445], ["Al", 0.0127, 0.5337, 0.8001], ["P", 0.998, 0.3848, 0.004], ["O", 0.1164, 0.7145, 0.134], ["Al", 0.7561, 0.6682, 0.9055], ["O", 0.5256, 0.7154, 0.6843], ["O", 0.8129, 0.2469, 0.7126], ["P", 0.208, 0.4176, 0.7531], ["O", 0.1782, 0.5378, 0.0263], ["O", 0.6826, 0.668, 0.7895], ["O", 0.2547, 0.1336, 0.6515], ["O", 0.991, 0.1134, 0.0603], ["O", 0.8512, 0.8711, 0.6196], ["O", 0.4954, 0.8633, 0.2969], ["O", 0.343, 0.8361, 0.171], ["O", 0.5744, 0.5188, 0.0258], ["P", 0.9777, 0.709, 0.944], ["P", 0.9014, 0.2386, 0.6429], ["P", 0.7509, 0.5698, 0.2539], ["P", 0.9007, 0.4608, 0.612], ["O", 0.2727, 0.616, 0.8691], ["O", 0.9062, 0.3003, 0.0126], ["Al", 0.5317, 0.8432, 0.6278], ["P", 0.987, 0.2028, 0.9932], ["O", 0.0342, 0.6571, 0.8515], ["P", 0.738, 0.8676, 0.5588], ["O", 0.9956, 0.4413, 0.9007], ["P", 0.5452, 0.4715, 0.582], ["O", 0.0999, 0.5465, 0.2481], ["O", 0.7289, 0.4888, 0.3356], ["O", 0.1772, 0.7059, 0.638], ["Al", 0.4756, 0.5746, 0.9525], ["O", 0.0415, 0.8534, 0.6382], ["O", 0.9633, 0.8684, 0.4514], ["P", 0.4665, 0.8007, 0.398], ["O", 0.9558, 0.3525, 0.6232], ["O", 0.869, 0.7383, 0.9028], ["O", 0.1651, 0.9001, 0.1024], ["O", 0.7575, 0.5303, 0.9459], ["O", 0.4328, 0.5189, 0.5547], ["O", 0.2209, 0.8929, 0.6913], ["O", 0.1711, 0.5171, 0.431], ["P", 0.3202, 0.7321, 0.9035], ["O", 0.4163, 0.899, 0.6687], ["O", 0.0199, 0.6433, 0.3966], ["O", 0.0009, 0.1781, 0.6853], ["P", 0.6859, 0.5582, 0.0377], ["P", 0.4638, 0.8305, 0.1778], ["Al", 0.2186, 0.8137, 0.3852], ["O", 0.9441, 0.7075, 0.5652], ["O", 0.968, 0.6307, 0.032], ["O", 0.4255, 0.7012, 0.9528], ["O", 0.21, 0.9084, 0.2903], ["O", 0.5298, 0.8786, 0.1011], ["O", 0.981, 0.8615, 0.1646], ["O", 0.4794, 0.7047, 0.1871], ["O", 0.1235, 0.4942, 0.7296], ["P", 0.1289, 0.5905, 0.3547]]}, "structure_after_r2scan": {"lattice_angstrom": [[13.051, 0.466, -0.811], [0.466, 12.535, 0.441], [-0.811, 0.441, 12.745]], "sites_fractional": [["O", 0.3469, 0.1943, 0.8338], ["O", 0.7644, 0.5552, 0.2064], ["O", 0.1358, 0.7061, 0.3388], ["P", 0.2938, 0.5081, 0.9678], ["P", 0.5907, 0.5847, 0.783], ["O", 0.0332, 0.8054, 0.9721], ["O", 0.0558, 0.4251, 0.098], ["P", 0.8364, 0.2847, 0.3861], ["P", 0.2624, 0.1728, 0.7546], ["O", 0.6863, 0.6694, 0.0335], ["Al", 0.1123, 0.5619, 0.1142], ["O", 0.4638, 0.6955, 0.3154], ["O", 0.1677, 0.121, 0.8088], ["P", 0.3681, 0.4011, 0.6142], ["P", 0.2138, 0.9666, 0.1712], ["P", 0.9172, 0.6406, 0.432], ["O", 0.2197, 0.0786, 0.141], ["O", 0.0147, 0.0052, 0.772], ["P", 0.1387, 0.818, 0.5955], ["O", 0.3237, 0.4432, 0.7152], ["O", 0.781, 0.4598, 0.5806], ["O", 0.142, 0.8683, 0.484], ["P", 0.5229, 0.7096, 0.2166], ["P", 0.324, 0.8793, 0.7267], ["O", 0.8405, 0.4079, 0.4007], ["O", 0.277, 0.7955, 0.9675], ["O", 0.3433, 0.9614, 0.7995], ["Al", 0.7169, 0.4072, 0.4637], ["O", 0.1097, 0.263, 0.9952], ["O", 0.4953, 0.6296, 0.1419], ["O", 0.4926, 0.7503, 0.4993], ["O", 0.317, 0.7788, 0.397], ["O", 0.923, 0.2285, 0.487], ["O", 0.1886, 0.309, 0.7418], ["O", 0.6906, 0.833, 0.4443], ["O", 0.4045, 0.4839, 0.0154], ["P", 0.051, 0.1112, 0.7714], ["O", 0.3296, 0.7599, 0.784], ["O", 0.546, 0.5336, 0.8749], ["O", 0.9352, 0.5535, 0.5242], ["O", 0.6426, 0.6957, 0.2603], ["P", 0.9182, 0.864, 0.5362], ["O", 0.8606, 0.2415, 0.2892], ["O", 0.3029, 0.3496, 0.5383], ["O", 0.8038, 0.6446, 0.373], ["O", 0.6057, 0.4907, 0.7026], ["O", 0.2658, 0.4161, 0.8908], ["P", 0.0841, 0.8026, 0.0977], ["O", 0.9964, 0.1912, 0.8463], ["O", 0.5983, 0.4088, 0.5274], ["O", 0.7416, 0.6703, 0.5776], ["O", 0.6409, 0.8327, 0.6317], ["O", 0.9177, 0.5256, 0.7127], ["O", 0.7292, 0.2736, 0.4277], ["O", 0.4828, 0.3422, 0.6629], ["Al", 0.0313, 0.5397, 0.7954], ["P", 0.0358, 0.37, 0.9999], ["O", 0.1552, 0.6994, 0.116], ["Al", 0.7703, 0.6454, 0.9321], ["O", 0.5234, 0.6731, 0.7173], ["O", 0.8331, 0.2374, 0.6571], ["P", 0.2247, 0.4144, 0.7692], ["O", 0.2183, 0.5113, 0.0457], ["O", 0.6994, 0.6164, 0.815], ["O", 0.2591, 0.1453, 0.6457], ["O", 0.0011, 0.0922, 0.0309], ["O", 0.8319, 0.8387, 0.6036], ["O", 0.4576, 0.8907, 0.3434], ["O", 0.3306, 0.8995, 0.1791], ["O", 0.6227, 0.4913, 0.0796], ["P", 0.9815, 0.7041, 0.9363], ["P", 0.925, 0.2478, 0.6054], ["P", 0.7171, 0.5948, 0.305], ["P", 0.8919, 0.4762, 0.6094], ["O", 0.2812, 0.6111, 0.8906], ["O", 0.9377, 0.2992, 0.9884], ["Al", 0.5173, 0.7912, 0.6307], ["P", 0.0104, 0.1914, 0.9711], ["O", 0.0269, 0.6677, 0.8388], ["P", 0.7171, 0.7879, 0.5548], ["O", 0.0335, 0.4408, 0.8987], ["P", 0.5407, 0.4372, 0.6146], ["O", 0.1205, 0.5361, 0.2514], ["O", 0.6601, 0.518, 0.3639], ["O", 0.1664, 0.7035, 0.6192], ["Al", 0.5079, 0.5668, 0.0065], ["O", 0.0212, 0.8475, 0.6178], ["O", 0.9095, 0.9545, 0.4592], ["P", 0.4295, 0.7816, 0.3958], ["O", 0.9634, 0.3707, 0.6119], ["O", 0.8642, 0.729, 0.9086], ["O", 0.1538, 0.9004, 0.0862], ["O", 0.8026, 0.5201, 0.0192], ["O", 0.4319, 0.5036, 0.5768], ["O", 0.2076, 0.892, 0.668], ["O", 0.1542, 0.529, 0.4538], ["P", 0.335, 0.7266, 0.9059], ["O", 0.3997, 0.8616, 0.6444], ["O", 0.9819, 0.6081, 0.3481], ["O", 0.0271, 0.1819, 0.6603], ["P", 0.717, 0.553, 0.0837], ["P", 0.4411, 0.9297, 0.2175], ["Al", 0.1832, 0.8243, 0.3706], ["O", 0.9349, 0.7488, 0.4708], ["O", 0.9986, 0.6153, 0.0248], ["O", 0.4478, 0.6912, 0.9453], ["O", 0.1812, 0.9308, 0.2777], ["O", 0.4794, 0.0315, 0.1939], ["O", 0.0032, 0.819, 0.165], ["O", 0.5075, 0.8284, 0.1746], ["O", 0.1428, 0.5052, 0.7395], ["P", 0.1145, 0.5888, 0.354]]}, "run_times": ["r²SCAN and HSE06 on the channel's crystal in our DFT code (4 atoms): 11 s on 16 vCPUs (Intel Xeon).", "melt, quench and vibrations of the glass with PET-MAD, 6 runs (112 atoms): 1,599 to 1,708 s each on 4 vCPUs (AMD EPYC).", "r²SCAN relaxation of the glass in our DFT code, 6 runs (112 atoms): 231 to 1,158 s each on 16 vCPUs (AMD EPYC, Intel Xeon).", "levels of the glass in our DFT code, once with HSE06 and twice with dielectric-dependent PBE0, 6 runs (112 atoms): 265 to 820 s each on 16 vCPUs (AMD EPYC, Intel Xeon).", "melt and quench of the insulator on the channel with PET-MAD, 10 runs (296 atoms): 1,253 to 2,231 s each on 16 vCPUs (AMD EPYC).", "r²SCAN relaxation of the stack in our DFT code, 10 runs (386 atoms): 482 to 1,193 s each on 16 vCPUs (AMD EPYC, Intel Xeon)."]}